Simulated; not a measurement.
{"formula": "KTlH2Cl4", "space_group": "I422", "property": "band gap", "method": {"name": "HSE06, without phonons or spin–orbit coupling, but for the values that name the coupling", "program": "dft", "known_error": "In our tests on ten halides of Tl or Pb, HSE06 without spin–orbit coupling missed the measured gap by 0.3 eV on average, either way."}, "notes": ["The change that spin–orbit coupling makes to the gap is from HSE06 made self-consistent with it.", "In our tests on five halides of Tl or Pb, HSE06's gap with the coupling was 0.4 to 1.0 eV narrower than the measured one.", "Coordinates of k are in the reciprocal axes of the conventional cell."], "values": {"band_gap_eV": 5.04, "gap_type": "indirect", "valence_top_at": "zone-boundary point k = (0, 0, 1)", "conduction_bottom_at": "zone-boundary point k = (0.5, 0.5, 0)", "least_direct_gap_eV": 5.11, "least_direct_gap_at": "zone-boundary point k = (0, 0, 1)", "band_gap_with_spin_orbit_eV": 4.47, "least_direct_gap_with_spin_orbit_eV": 4.58}, "structure": {"cell": {"a": 6.995, "c": 7.899}, "sites": [["K", "2a", 0, 0, 0], ["Tl", "2b", 0, 0, 0.5], ["H", "4d", 0, 0.5, 0.25], ["Cl", "8j", 0.3427, 0.8427, 0.25]], "relaxed_in": "r²SCAN", "starting_structure": "a guess, made by putting other elements into another crystal's structure, and relaxing or resizing it with learned potentials"}, "ground_state": {"method": "r²SCAN", "program": "dft", "energy_above_hull_meV_per_atom": 1, "band_gap_eV": 4.56, "band_gap_with_spin_orbit_eV": 3.94, "magnetic_order": "none"}, "run_times": {"this_property": ["HSE06 single point with band energies, 2 runs (8 atoms, 3×3×3 k-mesh, bands at 3 k-points): 6 to 8 s each on 16 vCPUs.", "HSE06+SOC single point with band energies (8 atoms, 3×3×3 k-mesh, bands at 3 k-points): 39 s on 16 vCPUs (AMD EPYC).", "Together these used 14 vCPU-minutes."]}}